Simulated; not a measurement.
{"material": "amorphous Ge₃₉Se₅₀S₁₁", "family": "selector and phase-change alloys", "design": {"base": "Se", "second": "S", "second_percent": 11, "third": "Ge", "third_percent": 39, "fourth": null, "fourth_percent": 0}, "nominal_atomic_percent": {"Ge": 39.0, "S": 11.0, "Se": 50.0}, "method": "One cell of this glass, which learned potentials quenched from the melt and DFT then relaxed. One cell's values scatter about the glass's. The melts were cooled under a load, which was chosen to bring six trial glasses near their measured densities. So fast a quench leaves more disorder than a real glass has, and the composition may really crystallise or unmix. VASP then calculated the cells in r²SCAN+rVV10 at one k-point, without spin. A cell counts as relaxed if no force is over 0.15 eV/Å. A learned potential proposes how the ions follow a strain or a field, and directions in which it slides are pinned. That can leave one cell's modulus a fifth too high. The moduli are Voigt's averages, an upper bound. Neighbours are counted within 0.4 Å of the sum of their covalent radii but not across four-membered rings, and their means are over the atoms. The mean bond length averages each kind of bond's median. The formation energy is from the elements' crystals and molecules, whose runs had their own cutoff and k-meshes, with no correction. The electrons' responses are plain r²SCAN's. The spectrum is of independent electrons on a finer mesh, with the empty bands raised by HSE06's shift. Tauc's line is fitted where α is 100,000 to 400,000 per cm. The index is at 1550 nm, from that spectrum alone. The index leaves out the defects' absorption, below the Tauc gap or under 0.25 eV in r²SCAN. A nearly gapless cell's index can be a fifth from the others'.", "check_against_measurements": {"summary": "Against measurements on chalcogenide films and glasses, this method's mean error, and its root-mean-square error in a change, were: density 3% low and 4% (32 cases, and 1 with no value); Young's modulus 14% low and 20% (32 cases); index 7% high and 11% (18 cases); dielectric constant κ 4% high and 24% (8 cases, and 2 with no value); Tauc gap 22% low and 29% (27 cases). Over amorphous materials of all sorts, they were 1% high and 2% for 50 bond lengths, and 1% high and 13% for 53 coordination numbers. Between like materials the Tauc gap did no better than predicting no change. There were too few cases to judge dielectric constant κ. No formation energy or thermal conductivity was compared.", "properties": {"density": {"bar": "met", "least_change_taken_as_resolved": "10%"}, "Young's modulus": {"bar": "missed, with an error in a change of 20%, against a bar of 13% and 44% for predicting no change", "least_change_taken_as_resolved": "22%"}, "refractive index": {"bar": "missed, with an error in a change of 11%, against a bar of 3.5% and 22% for predicting no change", "least_change_taken_as_resolved": "13%"}, "mean bond length": {"bar": "missed, with an error in a change of 2.7% among films, against a bar of 2% and 22% for predicting no change", "least_change_taken_as_resolved": "4%"}, "mean coordination number": {"bar": "missed, with an error in a change of 13% (15% among films), against a bar of 10% and 69% for predicting no change", "least_change_taken_as_resolved": "17%"}}, "failed": {"Tauc gap, between like materials": "an error in a change of 29%, against a bar of 9% and 24% for predicting no change"}}, "atoms_in_the_cell": {"Ge": 39, "S": 11, "Se": 50}, "density_g_per_cm3": 4.223, "youngs_modulus_gpa": 22.334, "mean_coordination": 2.76, "mean_bond_length_angstrom": 2.376, "formation_energy_ev_per_atom": -0.201, "static_dielectric_constant": 11.172, "refractive_index": 2.696, "tauc_gap_ev": 1.237, "bulk_modulus_gpa": 16.43, "shear_modulus_gpa": 8.769, "electronic_dielectric_constant": 7.231, "hse06_gap_between_levels_at_gamma_ev": 0.943, "failures": [], "structure_from_the_learned_potential": {"cubic_cell_side_angstrom": 13.995, "positions_angstrom": {"Ge": [[1.977, 9.054, 6.77], [6.562, 9.629, 3.769], [2.667, 13.502, 11.272], [3.827, 0.488, 5.398], [1.858, 5.688, 4.93], [6.934, 3.718, 5.093], [4.672, 5.985, 10.049], [7.944, 1.911, 0.795], [13.602, 5.208, 0.213], [6.756, 13.215, 4.255], [13.222, 4.46, 3.7], [4.003, 10.664, 12.989], [13.685, 8.189, 9.705], [10.891, 0.133, 9.113], [11.462, 8.669, 5.772], [7.225, 10.39, 11.788], [10.381, 8.989, 11.111], [2.14, 6.292, 2.414], [8.9, 3.896, 6.88], [4.949, 3.232, 7.708], [10.885, 12.121, 6.282], [13.293, 10.008, 4.637], [6.774, 5.267, 1.389], [12.91, 12.122, 1.662], [1.598, 12.658, 0.493], [10.492, 1.564, 12.285], [10.795, 7.434, 7.887], [5.107, 8.899, 9.085], [2.565, 0.992, 8.697], [11.17, 1.059, 2.02], [5.817, 10.157, 6.095], [8.556, 2.789, 9.175], [11.362, 1.594, 5.711], [8.537, 7.795, 3.756], [6.813, 7.619, 0.784], [5.384, 2.689, 3.231], [1.583, 6.068, 12.036], [6.393, 8.204, 12.468], [11.229, 7.688, 0.169]], "S": [[11.744, 0.125, 11.163], [0.971, 0.446, 10.141], [1.716, 7.506, 10.331], [9.417, 10.772, 12.117], [3.382, 2.258, 4.104], [13.635, 12.123, 13.541], [9.276, 2.048, 2.609], [9.648, 8.981, 9.011], [10.834, 12.865, 1.921], [4.186, 8.487, 12.589], [0.589, 3.943, 5.502]], "Se": [[0.713, 7.309, 13.916], [8.063, 5.316, 3.442], [8.532, 0.444, 9.168], [0.16, 9.879, 8.094], [6.909, 6.569, 10.913], [10.025, 3.54, 10.952], [2.442, 11.159, 11.26], [10.813, 7.118, 4.144], [1.013, 4.033, 1.784], [12.683, 9.569, 11.353], [8.764, 6.148, 7.533], [8.941, 8.445, 1.429], [11.409, 5.347, 0.982], [6.553, 10.852, 9.613], [9.622, 0.006, 5.536], [3.76, 10.544, 7.472], [0.752, 13.329, 2.586], [2.927, 10.814, 1.076], [6.026, 11.865, 13.232], [7.018, 12.079, 6.55], [12.133, 1.951, 0.03], [13.916, 4.366, 12.006], [1.909, 13.994, 6.662], [10.761, 3.849, 5.463], [1.68, 9.847, 4.573], [4.438, 0.085, 9.821], [2.294, 6.758, 7.085], [5.149, 8.41, 2.301], [6.249, 3.434, 9.721], [12.504, 6.26, 9.005], [6.37, 8.153, 7.1], [13.072, 12.244, 5.418], [12.385, 1.516, 7.86], [8.592, 0.402, 13.104], [7.844, 4.014, 13.707], [12.783, 1.463, 3.781], [3.746, 5.195, 12.236], [7.529, 11.439, 2.714], [4.616, 4.484, 1.859], [11.011, 11.86, 8.622], [12.754, 9.858, 2.317], [5.712, 1.163, 6.793], [2.787, 0.413, 13.452], [4.311, 12.671, 4.04], [9.732, 10.235, 5.473], [2.732, 3.359, 8.473], [5.237, 5.005, 6.182], [0.001, 6.923, 3.74], [5.928, 0.981, 1.609], [9.994, 6.952, 12.173]]}}, "structure_relaxed_by_dft": {"cubic_cell_side_angstrom": 14.103, "positions_angstrom": {"Ge": [[1.924, 9.049, 6.824], [6.527, 9.622, 3.871], [2.754, 13.65, 11.406], [3.913, 0.492, 5.481], [1.877, 5.661, 4.943], [7.052, 3.744, 5.09], [4.571, 6.208, 10.118], [8.037, 1.924, 0.79], [13.577, 5.3, 0.23], [6.85, 13.19, 4.434], [13.284, 4.45, 3.772], [4.095, 10.812, 13.131], [13.719, 8.261, 9.784], [10.998, 0.163, 9.108], [11.618, 8.706, 5.765], [7.273, 10.438, 11.932], [10.401, 9.052, 11.13], [2.045, 6.292, 2.403], [9.011, 3.897, 6.893], [5.064, 3.264, 7.715], [10.982, 12.204, 6.302], [13.387, 10.107, 4.635], [6.844, 5.28, 1.422], [13.077, 12.248, 1.66], [1.692, 12.759, 0.531], [10.579, 1.613, 12.312], [10.918, 7.476, 7.877], [5.058, 8.886, 9.235], [2.676, 1.041, 8.811], [11.327, 1.127, 1.948], [5.798, 10.099, 6.232], [8.633, 2.829, 9.186], [11.455, 1.595, 5.658], [8.604, 7.812, 3.88], [6.858, 7.642, 0.829], [5.496, 2.666, 3.306], [1.49, 6.231, 12.173], [6.44, 8.256, 12.615], [11.203, 7.808, 0.154]], "S": [[11.827, 0.161, 11.178], [1.067, 0.497, 10.255], [1.651, 7.699, 10.486], [9.467, 10.885, 12.086], [3.477, 2.265, 4.175], [13.84, 12.232, 13.655], [9.443, 2.143, 2.547], [9.731, 9.031, 9.004], [10.995, 13.027, 1.857], [4.232, 8.629, 12.754], [0.608, 3.896, 5.51]], "Se": [[0.556, 7.428, 14.051], [8.21, 5.303, 3.436], [8.644, 0.483, 9.13], [0.069, 9.892, 8.102], [6.855, 6.597, 11.016], [10.095, 3.585, 10.964], [2.508, 11.308, 11.408], [10.953, 7.19, 4.074], [0.876, 4.046, 1.747], [12.698, 9.631, 11.424], [8.885, 6.213, 7.453], [8.963, 8.495, 1.531], [11.378, 5.462, 0.983], [6.469, 10.845, 9.784], [9.732, 14.078, 5.475], [3.718, 10.512, 7.583], [0.817, 13.419, 2.624], [3.024, 10.918, 1.118], [6.136, 12.003, 13.342], [7.026, 12.024, 6.68], [12.244, 2.038, 14.03], [13.941, 4.516, 12.103], [2.014, 0.011, 6.79], [10.842, 3.854, 5.418], [1.667, 9.893, 4.636], [4.543, 0.149, 9.975], [2.331, 6.763, 7.108], [5.159, 8.369, 2.374], [6.374, 3.51, 9.72], [12.545, 6.309, 9.13], [6.35, 8.114, 7.295], [13.201, 12.317, 5.499], [12.489, 1.527, 7.814], [8.691, 0.436, 13.172], [7.807, 4.008, 13.786], [12.93, 1.476, 3.733], [3.685, 5.426, 12.333], [7.56, 11.416, 2.855], [4.711, 4.52, 2.036], [11.06, 11.98, 8.652], [12.854, 9.977, 2.31], [5.796, 1.153, 6.874], [2.899, 0.413, 13.601], [4.384, 12.776, 4.113], [9.85, 10.283, 5.537], [2.842, 3.4, 8.505], [5.318, 5.016, 6.147], [14.093, 6.936, 3.797], [6.084, 0.946, 1.722], [9.928, 7.073, 12.272]]}}, "run_times": ["melt and quench on a learned NEP in LAMMPS, and an anneal on PET-MAD-S 1.6, 6 runs (100 atoms): 1,357 to 1,400 s each on 4 vCPUs (AMD EPYC).", "r²SCAN+rVV10 relaxation in VASP, 6 runs (100 atoms): 494 to 1,598 s each on 16 vCPUs (AMD EPYC, Intel Xeon).", "r²SCAN response to a field in VASP, 4 runs (100 atoms): 1,577 to 2,764 s each on 16 vCPUs (AMD EPYC).", "r²SCAN+rVV10 force constants in VASP, 4 runs (100 atoms): 594 to 845 s each on 16 vCPUs (AMD EPYC).", "r²SCAN+rVV10 elastic constants in VASP, 6 runs (100 atoms): 727 to 1,247 s each on 16 vCPUs (AMD EPYC).", "HSE06 levels in VASP, 4 runs (100 atoms): 141 to 250 s each on 16 vCPUs (AMD EPYC, Intel Xeon).", "r²SCAN optical spectrum in VASP, 4 runs (100 atoms): 440 to 708 s each on 16 vCPUs (AMD EPYC)."]}